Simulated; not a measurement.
{"formula": "Gd2PoS2", "space_group": "P-3m1", "property": "altermagnetism and spin splitting", "method": {"name": "r²SCAN+rVV10", "program": "dft", "known_error": "Its classing of a given order agreed with a second analysis for all 137 antiferromagnets in our tests, so it is as sure as the calculated order and structure."}, "notes": ["The values leave out spin–orbit coupling.", "The remaining notes are on the crystal's structure and ground state.", "Nearly all the compounds of Po from which the hull is built are copies of like elements' compounds, so a missing competing phase is likelier than usual.", "Without spin–orbit coupling, the gap in r²SCAN+rVV10 of a compound of Pb, Bi or Po can be far wider than the real one, as it is in PbTe and Bi₂Te₃.", "With spin–orbit coupling a gap in r²SCAN+rVV10 is usually too narrow, so it needn't be nearer the real one than the gap without.", "r²SCAN+rVV10 can choose the wrong magnetic order, or give one to a crystal that really has none."], "structure": {"cell": {"a": 4.543, "c": 7.745}, "sites": [["Gd", "2d", "1/3", "2/3", 0.2738], ["Po", "1a", 0, 0, 0], ["S", "2d", "1/3", "2/3", 0.6343]], "relaxed_in": "r²SCAN+rVV10", "starting_structure": "a guess, made by putting other elements into another crystal's structure, with its cell estimated from like compounds, by learned potentials and a fit to DFT's volumes"}, "values": {"is_altermagnet": false, "largest_spin_moment_within_a_sphere_μB": 6.97}, "ground_state": {"method": "r²SCAN+rVV10", "program": "dft", "energy_above_hull_meV_per_atom": 0, "magnetic_order": "antiferromagnetic"}, "notes_on_the_results": {"notes": ["In the calculated order, spins are opposed in 1/3 of the Gd–Gd pairs at 4.38 Å and in 2/3 at 4.54 Å. The real crystal's pattern can be another.", "It isn't an altermagnet, since a translation takes one spin's atoms to the other's, which makes the two spins' bands the same at every k-point. None of the orders that were searched is one."]}}